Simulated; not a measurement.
{"material": "ZrO2 with Y on 3.12% of the cation sites, Gd on 3.12% of the cation sites and compensating vacancies on 1.56% of the O sites, stress-free", "wanted": "its permittivity, stiffness and piezoelectric constants", "series": ["ZrO2 with 1 X on cation sites, 1 Gd on cation sites and 1 anion vacancy, in a cell of 32 formula units, stress-free: the element X changes", "Fluorite oxides with 1 Y on cation sites, 1 Gd on cation sites and 1 anion vacancy, in a cell of 32 formula units, stress-free: the host changes", "ZrO2 with 1 Y on cation sites, 1 X on cation sites and 1 anion vacancy, in a cell of 32 formula units, stress-free: the element X changes", "ZrO2 with n Y on cation sites, n Gd on cation sites and n anion vacancies, in a cell of 32 formula units, stress-free: the number n changes"], "method": "Plane-wave PAW DFT in our DFT code, at 0 K, in a neutral periodic cell of 32 formula units, Zr30YGdO63, with a smooth cutoff centred at 570 eV (510 in HSE06). Structures were searched with the learned potential PET-MAD, and relaxed on the forces of r²SCAN+rVV10. The cations are in one fixed quasi-random arrangement. Vacancies and guest anions are on the lowest sites that a search of each stress-free phase found. The search for the tetragonal phase leans against forms in which Hf and Zr lose their eighth bond, so such a form can lie lower. The cell's edges are relaxed and its angles held, but for the monoclinic one. The 4f shell of Gd is held in the core. Values in r²SCAN, PBEsol, LDA and HSE06 are each relaxed again in that functional, on its own lattice. Gaps are between the last filled and the first empty level on four k-points that include Γ, after a search for lower electronic states. Optical permittivities and Born charges are by perturbation theory, on k-points that our DFT code refines. The ions' harmonic response, the stiffness and the Berry phases are by finite differences on the k-point (¼, ¼, ¼), and in HSE06 on those four points.", "definitions": "Permittivities are relative and at fixed strain, stiffnesses are at fixed field, and piezoelectric constants are the proper ones. All are those of one domain, with no part from moving walls, hopping defects or a change of phase. Axes 1, 2 and 3 are x, y and z, which lie along or near each cell's a, b and c. In the polar phase a is the long axis, and c points along the polarisation as counted from the fluorite structure. The tetragonal phase has a cell like the fluorite's, and its fourfold axis is that of its largest shift, which is usually a. d33f is along c, with the plane across it clamped. A mean is a third of the trace. The effective polar frequency is that at which one vibration with all the Born charges' strength would give the ions' part of the permittivity. The shifts are means along axis 3, for a field or a strain along it, and linearity is tested only there. Coordinations are Hoppe's effective ones.", "known_errors": ["Mean errors of r²SCAN+rVV10 against measurements at room temperature, with marks that were set beforehand: monoclinic and polar fluorites' static permittivity, 17% on 4 values (mark 25%); bulk yttria-stabilised zirconia's static permittivity, 21% on 4 values (mark 20%) and 44% on 1 change with doping, which misses; doped tetragonal and cubic films' static permittivity, 41% on 6 values (mark 25%), which misses; yttria-stabilised zirconia's optical permittivity, 9% on 1 value (mark 10%).", "For HfO2 and its alloys alone, the sizes were off by these amounts: static permittivity −31 to +145% (8 values).", "For ZrO2 and its alloys alone, the sizes were off by these amounts: static permittivity −11 to +27% (6 values); optical permittivity +9% (1 value).", "Laboratories differ by up to about half on these permittivities. Stiffnesses, piezoelectric constants, strained films and uncompensated vacancies weren't checked against measurements.", "Against denser k-meshes, in one or two doped cells, the semilocal permittivities, stiffnesses and e33 moved by 0.2% at most, and the shears' e by under 2%, but the one k-point splits tetragonal HfO2's two equal principal values by up to 6%.", "In 16 polar cells VASP, along our DFT code's patterns of shifts, differed on average by 2.9% in the ions' part of ε33, 3.7% in e33 and 0.6% in C33.", "In 3 doped hafnias, the standard deviation between two or three quasi-random arrangements was 0 to 2% in the monoclinic phase's mean static permittivity, 1 to 5% in the polar one's, 18 to 39% in the tetragonal one's and 7 to 43% in e33.", "In 5 doped zirconias, the standard deviation between two or three quasi-random arrangements was 0 to 1% in the monoclinic phase's mean static permittivity, 1 to 10% in the polar one's, 2 to 7% in the tetragonal one's and 3 to 32% in e33."], "phases": {"polar orthorhombic (Pca2₁)": {"mean_static_permittivity": {"r²SCAN+rVV10": 25.3, "r²SCAN": 26.1, "PBEsol": 26.6, "LDA": 25.0, "HSE06": 25.1}, "static_permittivity_11_22_33": {"r²SCAN+rVV10": [21.3, 26.4, 28.3], "r²SCAN": [21.8, 27.5, 29.1], "PBEsol": [22.5, 28.3, 29.1], "LDA": [21.2, 26.3, 27.7], "HSE06": [21.0, 26.4, 28.0]}, "mean_optical_permittivity": {"r²SCAN+rVV10": 4.98, "r²SCAN": 4.96, "PBEsol": 5.43, "LDA": 5.41, "HSE06": 4.61}, "e33_C_per_m2": {"r²SCAN+rVV10": -1.59, "r²SCAN": -1.38, "PBEsol": -1.46, "LDA": -1.7, "HSE06": -1.27}, "e31_C_per_m2": {"r²SCAN+rVV10": -1.33, "r²SCAN": -1.58, "PBEsol": -1.19, "LDA": -0.78, "HSE06": -1.65}, "e32_C_per_m2": {"r²SCAN+rVV10": -1.84, "r²SCAN": -1.8, "PBEsol": -1.7, "LDA": -1.66, "HSE06": -1.69}, "e15_C_per_m2": {"r²SCAN+rVV10": -0.19, "r²SCAN": -0.24, "PBEsol": -0.19, "LDA": -0.09, "HSE06": -0.27}, "e24_C_per_m2": {"r²SCAN+rVV10": 0.69, "r²SCAN": 0.69, "PBEsol": 0.74, "LDA": 0.76, "HSE06": 0.61}, "d33_pm_per_V": {"r²SCAN+rVV10": -2.8, "r²SCAN": -1.9, "PBEsol": -2.6, "LDA": -3.7, "HSE06": -1.5}, "d31_pm_per_V": {"r²SCAN+rVV10": -1.5, "r²SCAN": -2.8, "PBEsol": -1.2, "LDA": 0.6, "HSE06": -3.5}, "d32_pm_per_V": {"r²SCAN+rVV10": -3.5, "r²SCAN": -3.2, "PBEsol": -3.4, "LDA": -3.4, "HSE06": -2.7}, "d15_pm_per_V": {"r²SCAN+rVV10": -2.4, "r²SCAN": -3.4, "PBEsol": -2.6, "LDA": -1.1, "HSE06": -3.8}, "d24_pm_per_V": {"r²SCAN+rVV10": 8.5, "r²SCAN": 8.7, "PBEsol": 9.7, "LDA": 9.4, "HSE06": 7.3}, "d33f_pm_per_V": {"r²SCAN+rVV10": -4.4, "r²SCAN": -3.76, "PBEsol": -4.13, "LDA": -4.65, "HSE06": -3.32}, "C11_C22_C33_GPa": {"r²SCAN+rVV10": [356, 370, 364], "r²SCAN": [336, 370, 368], "PBEsol": [346, 360, 354], "LDA": [380, 378, 366], "HSE06": [333, 385, 384]}, "C23_C13_C12_GPa": {"r²SCAN+rVV10": [122, 111, 143], "r²SCAN": [123, 103, 133], "PBEsol": [122, 112, 142], "LDA": [130, 130, 162], "HSE06": [127, 100, 131]}, "C44_C55_C66_GPa": {"r²SCAN+rVV10": [82, 77, 111], "r²SCAN": [80, 72, 106], "PBEsol": [76, 73, 106], "LDA": [81, 80, 114], "HSE06": [83, 70, 107]}, "Hill_bulk_and_shear_moduli_GPa": {"r²SCAN+rVV10": [204, 100], "r²SCAN": [199, 97], "PBEsol": [201, 95], "LDA": [218, 100], "HSE06": [201, 99]}, "gap_eV": {"r²SCAN+rVV10": 3.71, "r²SCAN": 3.78, "PBEsol": 3.32, "LDA": 3.29, "HSE06": 4.88}, "lattice_constants_A": {"r²SCAN+rVV10": [5.284, 5.077, 5.112], "r²SCAN": [5.299, 5.088, 5.127], "PBEsol": [5.268, 5.066, 5.1], "LDA": [5.223, 5.032, 5.061], "HSE06": [5.282, 5.074, 5.113]}, "what_explains_them_in_r²SCAN+rVV10": {"volume_per_cation_site_A3": 34.29, "density_g_per_cm3": 6.04, "by_element": {"Y": {"coordination": 6.7, "bond_A": 2.27, "bader_charge_e": 2.25, "mean_born_charge_e": 4.02, "shift_against_O_pm_per_MV_per_cm": 1.13, "shift_against_O_pm_per_percent_of_strain": -1.61}, "Zr": {"coordination": 6.6, "bond_A": 2.144, "bader_charge_e": 2.69, "mean_born_charge_e": 5.34, "shift_against_O_pm_per_MV_per_cm": 0.98, "shift_against_O_pm_per_percent_of_strain": -1.15}, "Gd": {"coordination": 6.1, "bond_A": 2.295, "bader_charge_e": 2.18, "mean_born_charge_e": 4.03, "shift_against_O_pm_per_MV_per_cm": 1.37, "shift_against_O_pm_per_percent_of_strain": -2.38}, "O": {"coordination": 3.4, "bond_A": 2.148, "bader_charge_e": -1.35, "mean_born_charge_e": -2.67}}, "largest_shear_stress_that_the_held_shape_leaves_GPa": 0.4, "anions'_mean_polar_shift_A": 0.271, "vacancies'_and_guest_anions'_sites": [{"what": "anion vacancy", "bonded_sites": ["Gd", "Zr", "Zr"], "nearest_dopant_A": 2.0}], "effective_polar_frequency_per_cm": 298, "ions'_part_of_the_permittivity_33": {"linear": 23.3, "between fields of ±1 MV/cm": 23.4}, "with_the_ions_clamped": {"e33_C_per_m2": 0.61, "C33_GPa": 415}, "ions'_part_of_e33_C_per_m2": {"linear": -2.2, "between strains of ±0.5%": -2.2}}}, "tetragonal (P4₂/nmc)": {"mean_static_permittivity": {"r²SCAN+rVV10": 41.3, "r²SCAN": 47.2, "PBEsol": 43.6, "LDA": 35.9, "HSE06": 44.1}, "static_permittivity's_principal_values": {"r²SCAN+rVV10": [20.9, 51.1, 51.8], "r²SCAN": [20.7, 58.8, 62.2], "PBEsol": [22.7, 53.1, 55.0], "LDA": [23.6, 40.3, 43.8], "HSE06": [21.0, 54.5, 57.0]}, "mean_optical_permittivity": {"r²SCAN+rVV10": 5.04, "r²SCAN": 5.01, "PBEsol": 5.51, "LDA": 5.52, "HSE06": 4.68}, "Hill_bulk_and_shear_moduli_GPa": {"r²SCAN+rVV10": [193, 77]}, "gap_eV": {"r²SCAN+rVV10": 4.52, "r²SCAN": 4.54, "PBEsol": 3.95, "LDA": 3.91, "HSE06": 5.68}, "lattice_constants_A": {"r²SCAN+rVV10": [5.184, 5.1, 5.107], "r²SCAN": [5.209, 5.111, 5.117], "PBEsol": [5.161, 5.086, 5.094], "LDA": [5.098, 5.048, 5.057], "HSE06": [5.184, 5.094, 5.1]}, "share_of_Hf_and_Zr_with_eight_bonds_of_those_that_vacancies_allow": {"r²SCAN+rVV10": 0.99, "r²SCAN": 0.99, "PBEsol": 0.99, "LDA": 0.99, "HSE06": 0.99}, "what_explains_them_in_r²SCAN+rVV10": {"volume_per_cation_site_A3": 33.75, "density_g_per_cm3": 6.135, "by_element": {"Y": {"coordination": 7.6, "bond_A": 2.309, "bader_charge_e": 2.26, "mean_born_charge_e": 3.99, "shift_against_O_pm_per_MV_per_cm": 1.56}, "Zr": {"coordination": 6.8, "bond_A": 2.158, "bader_charge_e": 2.69, "mean_born_charge_e": 5.42, "shift_against_O_pm_per_MV_per_cm": 1.84}, "Gd": {"coordination": 7.9, "bond_A": 2.348, "bader_charge_e": 2.22, "mean_born_charge_e": 4.07, "shift_against_O_pm_per_MV_per_cm": 1.46}, "O": {"coordination": 3.4, "bond_A": 2.167, "bader_charge_e": -1.35, "mean_born_charge_e": -2.71}}, "largest_shear_stress_that_the_held_shape_leaves_GPa": 0.4, "anions'_mean_tetragonal_shift_along_a_b_c_A": [0.22, 0.01, 0.05], "vacancies'_and_guest_anions'_sites": [{"what": "anion vacancy", "bonded_sites": ["Zr", "Zr", "Zr", "Zr"], "nearest_dopant_A": 4.0}], "effective_polar_frequency_per_cm": 225, "ions'_part_of_the_permittivity_33": {"linear": 46.2, "between fields of ±1 MV/cm": 46.4}}}, "monoclinic (P2₁/c)": {"mean_static_permittivity": {"r²SCAN+rVV10": 19.4, "r²SCAN": 19.8, "PBEsol": 20.3, "LDA": 19.1, "HSE06": 19.1}, "static_permittivity's_principal_values": {"r²SCAN+rVV10": [16.3, 20.1, 21.7], "r²SCAN": [16.8, 20.4, 22.1], "PBEsol": [17.1, 20.9, 22.8], "LDA": [16.1, 19.7, 21.5], "HSE06": [16.5, 19.5, 21.2]}, "mean_optical_permittivity": {"r²SCAN+rVV10": 4.79, "r²SCAN": 4.76, "PBEsol": 5.2, "LDA": 5.19, "HSE06": 4.43}, "Hill_bulk_and_shear_moduli_GPa": {"r²SCAN+rVV10": [178, 87]}, "gap_eV": {"r²SCAN+rVV10": 4.05, "r²SCAN": 4.1, "PBEsol": 3.62, "LDA": 3.57, "HSE06": 5.24}, "lattice_constants_A": {"r²SCAN+rVV10": [5.326, 5.17, 5.233], "r²SCAN": [5.356, 5.19, 5.231], "PBEsol": [5.323, 5.165, 5.216], "LDA": [5.27, 5.124, 5.184], "HSE06": [5.346, 5.184, 5.208]}, "what_explains_them_in_r²SCAN+rVV10": {"angles_deg": [90.0, 90.0, 99.1], "volume_per_cation_site_A3": 35.56, "density_g_per_cm3": 5.824, "by_element": {"Y": {"coordination": 6.8, "bond_A": 2.275, "bader_charge_e": 2.25, "mean_born_charge_e": 3.95, "shift_against_O_pm_per_MV_per_cm": 0.57}, "Zr": {"coordination": 6.6, "bond_A": 2.139, "bader_charge_e": 2.68, "mean_born_charge_e": 5.27, "shift_against_O_pm_per_MV_per_cm": 0.58}, "Gd": {"coordination": 6.8, "bond_A": 2.293, "bader_charge_e": 2.2, "mean_born_charge_e": 3.95, "shift_against_O_pm_per_MV_per_cm": 0.52}, "O": {"coordination": 3.4, "bond_A": 2.146, "bader_charge_e": -1.35, "mean_born_charge_e": -2.63}}, "largest_shear_stress_that_the_held_shape_leaves_GPa": 0.4, "vacancies'_and_guest_anions'_sites": [{"what": "anion vacancy", "bonded_sites": ["Zr", "Zr", "Zr"], "nearest_dopant_A": 3.6}], "effective_polar_frequency_per_cm": 345, "ions'_part_of_the_permittivity_33": {"linear": 15.2, "between fields of ±1 MV/cm": 15.3}}}}, "changes": {"from": "ZrO2, stress-free", "the polar phase's mean static permittivity": {"r²SCAN+rVV10": 0.3, "r²SCAN": 0.3, "PBEsol": 0.2, "LDA": 0.5, "HSE06": 0.3, "methods_agree_on_the_sign": "too close to tell"}, "the polar phase's e33, in C/m²": {"r²SCAN+rVV10": 0.07, "r²SCAN": 0.1, "PBEsol": 0.1, "LDA": 0.08, "HSE06": 0.14, "methods_agree_on_the_sign": "yes"}, "the polar phase's d33 with its plane clamped, in pm/V": {"r²SCAN+rVV10": 0.03, "r²SCAN": 0.14, "PBEsol": 0.16, "LDA": 0.11, "HSE06": 0.24, "methods_agree_on_the_sign": "too close to tell"}, "the tetragonal phase's mean static permittivity": {"r²SCAN+rVV10": -7.4, "r²SCAN": -9.6, "PBEsol": -7.9, "LDA": -4.3, "HSE06": -8.2, "methods_agree_on_the_sign": "yes"}, "the monoclinic phase's mean static permittivity": {"r²SCAN+rVV10": -0.4, "r²SCAN": -0.3, "PBEsol": -0.3, "LDA": -0.4, "HSE06": -0.1, "methods_agree_on_the_sign": "too close to tell"}}, "r²SCAN+rVV10_structure_of_the_polar_phase": {"cell_A": [[10.568, 0.0, 0.0], [0.0, 10.154, 0.0], [0.0, 0.0, 10.225]], "fractional_positions": {"Y": "0.9880 0.9950 0.9966", "Zr": "0.9852 0.9910 0.5017; 0.0181 0.7560 0.7495; 0.0183 0.7580 0.2494; 0.9851 0.4910 0.9999; 0.9860 0.4910 0.4969; 0.0142 0.2585 0.7506; 0.0165 0.2599 0.2500; 0.7648 0.9872 0.7469; 0.7677 0.9949 0.2541; 0.7408 0.7681 0.0179; 0.7363 0.7600 0.4970; 0.7659 0.4913 0.2501; 0.7351 0.2574 0.0015; 0.7352 0.2549 0.4977; 0.4849 0.9919 0.9974; 0.4838 0.9942 0.4966; 0.4975 0.7627 0.7407; 0.5136 0.7580 0.2484; 0.4863 0.4896 0.0044; 0.4876 0.4877 0.5041; 0.5147 0.2546 0.7513; 0.5154 0.2584 0.2502; 0.2598 0.9932 0.7504; 0.2653 0.9922 0.2480; 0.2357 0.7567 0.9999; 0.2336 0.7579 0.4980; 0.2671 0.4883 0.7510; 0.2675 0.4913 0.2527; 0.2332 0.2609 0.0041; 0.2342 0.2571 0.5002", "Gd": "0.7623 0.4914 0.7433", "O": "0.8573 0.8481 0.8725; 0.8844 0.8520 0.6246; 0.8676 0.8571 0.3767; 0.8797 0.8523 0.1324; 0.9350 0.5952 0.8240; 0.8252 0.5940 0.5531; 0.9365 0.5880 0.3117; 0.8123 0.5884 0.0606; 0.8715 0.3456 0.8779; 0.8857 0.3536 0.6208; 0.8650 0.3566 0.3739; 0.8847 0.3603 0.1266; 0.9293 0.0871 0.8020; 0.8125 0.0837 0.5645; 0.9339 0.0925 0.3230; 0.8127 0.0955 0.0797; 0.6145 0.8593 0.8737; 0.6292 0.8892 0.6240; 0.6140 0.8913 0.3747; 0.6332 0.9002 0.1266; 0.5868 0.6429 0.5990; 0.6840 0.6614 0.3189; 0.5726 0.6576 0.0714; 0.6119 0.3872 0.8776; 0.6284 0.3790 0.6187; 0.6169 0.3952 0.3732; 0.6347 0.3922 0.1260; 0.6775 0.1465 0.8283; 0.5673 0.1522 0.5736; 0.6800 0.1589 0.3226; 0.5628 0.1596 0.0714; 0.3614 0.8576 0.8715; 0.3800 0.8594 0.6189; 0.3640 0.8562 0.3707; 0.3884 0.8569 0.1205; 0.4480 0.5915 0.8272; 0.3292 0.5983 0.5796; 0.4355 0.5935 0.3288; 0.3218 0.5928 0.0763; 0.3656 0.3566 0.8756; 0.3844 0.3557 0.6259; 0.3679 0.3575 0.3775; 0.3835 0.3560 0.1274; 0.4324 0.0856 0.8183; 0.3161 0.0921 0.5718; 0.4329 0.0916 0.3208; 0.3181 0.0891 0.0681; 0.1194 0.8854 0.8686; 0.1342 0.8934 0.6214; 0.1155 0.8935 0.3744; 0.1408 0.8875 0.1273; 0.1891 0.6543 0.8213; 0.0729 0.6558 0.5715; 0.1838 0.6570 0.3236; 0.0667 0.6605 0.0687; 0.1175 0.3938 0.8756; 0.1366 0.3938 0.6258; 0.1178 0.3930 0.3749; 0.1362 0.4014 0.1264; 0.1789 0.1562 0.8268; 0.0672 0.1597 0.5695; 0.1850 0.1592 0.3216; 0.0720 0.1705 0.0778"}}, "run_times": ["one phase's search with PET-MAD, and its r²SCAN+rVV10 relaxations in our DFT code, 6 runs (95 atoms): 474 to 1,782 s each on 8 vCPUs (AMD EPYC, Intel Xeon).", "r²SCAN+rVV10 relaxations and responses to fields and strains, for 3 phases, in our DFT code (95 atoms): 2,489 s on 16 vCPUs (AMD EPYC).", "the phases relaxed again in r²SCAN, in our DFT code, with steps from PET-MAD (95 atoms): 165 s on 8 vCPUs (Intel Xeon).", "r²SCAN relaxations and responses to fields and strains, for 3 phases, in our DFT code (95 atoms): 1,988 s on 16 vCPUs (Intel Xeon).", "the phases relaxed again in PBEsol, in our DFT code, with steps from PET-MAD (95 atoms): 354 s on 8 vCPUs (Intel Xeon).", "PBEsol relaxations and responses to fields and strains, for 3 phases, in our DFT code (95 atoms): 1,895 s on 16 vCPUs (Intel Xeon).", "the phases relaxed again in LDA, in our DFT code, with steps from PET-MAD (95 atoms): 150 s on 8 vCPUs (Intel Xeon).", "LDA relaxations and responses to fields and strains, for 3 phases, in our DFT code (95 atoms): 1,238 s on 16 vCPUs (Intel Xeon).", "HSE06 relaxations and responses to fields and strains, for 3 phases, in our DFT code (95 atoms): 369 s on one H100."]}